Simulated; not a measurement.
{"formula": "NaMnBrCl2", "space_group": "Cmcm", "property": "relaxed structure and formation energy", "method": {"name": "r²SCAN+U (U = 1.7 eV on Mn)", "program": "dft", "known_error": "On oxides and halides with a U in our tests, it missed measured formation enthalpies by 0.03 eV per atom and volumes by 1% on average. Its competing phases and elements may have used any of our builds. Put on one zero, their energies agreed within 0.13 meV per atom in nine of ten, but about one magnetic run in fifty ended in another state."}, "notes": ["A learned potential took the relaxation's first steps, and DFT finished it. No distortion of lower symmetry was looked for, except any that an order of spins or orbitals brings, so the crystal may be unstable against one.", "The hull is built from a list of measured and predicted phases of these elements, in the same method. Most of those were relaxed by a learned potential and then loosely by DFT, which in a few left the potential's cell as it was.", "The energies of the metals with a U, and of O₂, F₂ and Cl₂, each have a shift that is fitted to measured formation enthalpies.", "The formation energy is relative to bcc Na, Mn's fitted energy, solid Br₂ and Cl₂'s fitted energy.", "Our list of phases has no other structure of this formula, so none was compared.", "In our tests on five chlorides and bromides, the gap in r²SCAN with a U was up to 1.5 eV too narrow.", "r²SCAN+U can choose the wrong magnetic order, or give one to a crystal that really has none."], "values": {"formation_energy_eV_per_atom": -1.68, "energy_above_hull_meV_per_atom": 32, "band_gap_eV": 4.07, "gap_is_direct": true, "least_direct_gap_eV": 4.07, "density_g_per_cm3": 3.27, "volume_Å3_per_atom": 23.22, "magnetic_order": "antiferromagnetic", "kind_of_order_is_decided_in_this_method": true, "net_moment_μB_per_formula_unit": 0.0, "dimensions_of_bonding": 3, "is_polar": false, "nearest_neighbours_Å": {"Mn–Cl": 2.56, "Mn–Br": 2.71, "Na–Br": 2.92}, "neighbours": {"Na": "2 Br at 2.92 Å and 6 Cl (4 at 2.93 and 2 at 3.55 Å)", "Mn": "4 Cl at 2.56 Å and 2 Br at 2.71 Å [MnCl₄Br₂ octahedron, angles 86 to 94°]", "Br": "2 Mn at 2.71 Å and 2 Na at 2.92 Å", "Cl": "2 Mn at 2.56 Å (94° apart) and 3 Na (2 at 2.93 and 1 at 3.55 Å)"}, "shortest_distances_of_other_pairs_Å": {"Na–Na": 3.74, "Mn–Mn": 3.74, "Na–Mn": 3.84}, "lowest_mixture_of_other_formulas": [{"formula": "Na2MnCl4", "space_group": "Cmmm", "share_of_atoms": 0.7, "formation_energy_eV_per_atom": -1.901, "structure_is_from": "Alexandria"}, {"formula": "MnBr2", "space_group": "R-3m", "share_of_atoms": 0.3, "formation_energy_eV_per_atom": -1.272, "structure_is_from": "the Materials Project"}], "energy_above_that_mixture_meV_per_atom": 32}, "structure": {"cell": {"a": 3.739, "b": 12.509, "c": 9.926}, "sites": [["Na", "4c", 0, 0.2341, 0.25], ["Mn", "4a", 0, 0, 0], ["Br", "4c", 0, 0.9134, 0.25], ["Cl", "8f", 0, 0.3697, 0.5647]], "relaxed_in": "r²SCAN+U (U = 1.7 eV on Mn)", "before_relaxation": {"source": "a calculated one from the Alexandria database", "space_group": "Cmcm", "cell": {"a": 3.751, "b": 12.657, "c": 9.964}, "sites": [["Na", "4c", 0, 0.2349, 0.25], ["Mn", "4a", 0, 0, 0], ["Br", "4c", 0, 0.9142, 0.25], ["Cl", "8f", 0, 0.3721, 0.5637]]}}, "notes_on_the_results": {"notes": ["Through its 2 Br and 6 Cl, Na shares faces with 2 Na, edges with 4 Na and 6 Mn, and corners with 4 Mn. Through its 2 Br and 4 Cl, Mn shares edges with 6 Na and 2 Mn, and corners with 4 Na and 2 Mn (Mn–Br–Mn 133°).", "The Na₂MnCl₄ in the mixture lies 8 meV per atom below a measured form, which is in space group Pbam (COD 2106200).", "Occupations of the d shells' natural orbitals, out of 1 for each spin, with U = 1.7 eV on Mn: Mn, majority 1.00 × 5 and minority 0.09 × 2, 0.02 × 3.", "The band gap is direct, at the zone-boundary point k = (0, 1, 0.5). The conduction bands are as low at the zone-boundary point k = (0, 1, 0), to within 0.01 eV. Here k is in the reciprocal axes of the conventional cell."]}, "run_times": {"relaxation_and_ground_state": ["The learned potential PET-OMat, first guess at the structure, which DFT may not use (10 atoms): 9 s on 4 vCPUs (AMD EPYC).", "r²SCAN+U single point, 13 runs (spin-polarised): from 8 s to 24 s (both of those: 20 atoms, 24 k-points, light settings) on 4 vCPUs, summing to 3.5 min.", "r²SCAN+U single point, 2 runs (spin-polarised): 15 s (10 atoms, 160 k-points) and 19 s (40 atoms, 36 k-points, light settings) on 16 vCPUs (Intel Xeon).", "r²SCAN+U relaxation (10 atoms, 48 k-points, spin-polarised, 5 steps): 7 s on 16 vCPUs (Intel Xeon).", "r²SCAN+U single point with band energies, 2 runs (10 atoms, 160 k-points, spin-polarised): 8 s (bands at 50 k-points) and 12 s (bands at 105 k-points) on 16 vCPUs (Intel Xeon).", "Together these used 31 vCPU-minutes."]}}